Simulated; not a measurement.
{"material": "P-3m1 NiTe₂(0001) on Im-3m Ta(110)", "family": "joints between two conductors", "design": {"substrate": "Ta", "film": "NiTe2", "fit": 1}, "method": "One abrupt interface between two stoichiometric slabs in vacuum, at 0 K, with the film strained to the substrate. Indices are on the axes of each space group's standard setting. Each crystal was relaxed beforehand in r²SCAN+rVV10 in VASP. The learned potential PET-MAD ranked its faces and endings, and with D3 chose the arrangement, and but for magnetic metals and some other magnets set the film's thinning and inner displacements and each slab's far face, which DFT holds as they are. r²SCAN+rVV10 in our DFT code (PAW, 480 eV, dipole correction) relaxed up to 6 Å on each side of the interface, and the same atoms of each slab alone, for up to three pairs of endings. The values are those of the pair with the highest work of separation less the cost of its two cuts, which is the potential's less what the bare slabs gain in DFT.", "check_against_measurements": {"summary": "The works were compared with published values for 30 pairs. The 6 pairs of solid elements, whose values rest on estimated surface energies, were 0.27 J/m² off (root mean square), but the 24 of a metal on a carbide, nitride or boride, mostly measured as liquid drops and then raised by 28% (the median by which the solid metals' calculated surface energies exceed their liquids' measured surface tensions), were 1.3 J/m² too high on average, and their differences hardly beat predicting none (1.15 against 1.26 J/m²). The work functions of 41 faces, nearly all of elements, were 0.31 eV off, and 0.11 eV too low on average. Works between other compounds, and the distance, are unchecked. About a fifth of the library was added after this comparison: most of its magnets, ordered alloys and semimetals, every crystal of over 24 atoms, and those with Pr, Nd or a noble gas.", "properties": {"work of separation": {"bar": "missed, with an error in a change of 1.18 J/m², against a bar of 0.45 and 1.44 for predicting no change", "least_change_taken_as_resolved": "1.45 J/m²"}, "contact potential": {"bar": "missed, with an error in a change of 0.41 eV, against a bar of 0.30 and 0.82 for predicting no change", "least_change_taken_as_resolved": "0.45 eV"}}}, "warnings": ["Nothing tests how far the two crystals would react in time, or whether this interface could be grown. Other faces, endings or oxygen contents can give very different values."], "substrate": {"formula": "Ta", "space_group": "Im-3m", "lattice_lengths_A": [3.294, 3.294, 3.294], "face": "(110)", "cells_in_the_ending": 1, "outer_planes_before_relaxing": "Ta, Ta at 2.3 Å", "bare_work_function_eV": 4.97}, "film": {"formula": "NiTe2", "space_group": "P-3m1", "lattice_lengths_A": [3.849, 3.849, 5.288], "face": "(0001)", "cells_in_the_ending": 1, "outer_planes_before_relaxing": "Te, Ni at 1.3 Å, Te at 2.6 Å", "on_the_relaxed_bare_face": "each element's outermost atom lies at a depth of 0.0 Å for Te and 1.4 Å for Ni", "note": "The lattice lengths are the unstrained crystal's, and the bare levels the strained film's.", "bare_work_function_eV": 4.66}, "fit": "5 cells of NiTe₂(0001) on 8 of Ta(110), with [1-100] along [001], in 61.4 Å² and 85 atoms; the film is strained by −1.2% and −3.2% in the plane and +3.5% along its normal", "values": {"work_of_separation_J_per_m2": 2.51, "shortest_distance_across_A": 2.74, "contact_potential_eV": -0.31}, "standard_errors": {}, "definitions": {"work_of_separation_J_per_m2": "The energy to part the interface into two relaxed slabs, with the film still strained.", "shortest_distance_across_A": "The shortest distance between an atom of the substrate and one of the film.", "contact_potential_eV": "The film's work function less the substrate's, on the bare faces that join."}, "search": ["the learned potential PET-MAD, with D3's dispersion, relaxed 32 placings, and has a work of separation of 2.61 J/m² for this one", "NiTe₂ ends, before relaxing and in one cell of its face, in Te, Ni at 1.3 Å, Te at 2.6 Å"], "other_endings": [], "bonding": "shortest distance across 2.74 Å (Te–Ta, the film's atom first); contacts within 1.17 times their covalent radii and 0.7 Å of both atoms' shortest: Te–Ta 22.8 per nm² at 2.74–3.42 Å", "structure": {"cell_A": [[-3.804, -5.379, 0.0], [5.705, -8.069, 0.0], [0.0, 0.0, 38.4]], "symbols": "Ta Ta Ta Ta Ta Ta Ta Ta Ta Ta Ta Ta Ta Ta Ta Ta Ta Ta Ta Ta Ta Ta Ta Ta Ta Ta Ta Ta Ta Ta Ta Ta Ta Ta Ta Ta Ta Ta Ta Ta Te Ni Te Te Ni Te Te Ni Te Te Ni Te Te Ni Te Te Ni Te Te Ni Te Te Ni Te Te Ni Te Te Ni Te Te Ni Te Te Ni Te Te Ni Te Te Ni Te Te Ni Te", "substrate_atoms": 40, "positions_from_the_learned_potential_A": [[0.95, -10.76, 6.51], [1.9, -9.41, 8.71], [0.95, -10.76, 11.08], [1.91, -9.4, 13.4], [0.92, -10.74, 15.59], [0.0, -8.07, 6.51], [0.95, -6.72, 8.71], [-0.0, -8.07, 11.08], [0.95, -6.73, 13.46], [-0.0, -8.07, 15.79], [-0.95, -5.38, 6.51], [0.0, -4.04, 8.71], [-0.95, -5.38, 11.08], [0.01, -4.02, 13.39], [-0.92, -5.4, 15.58], [-1.9, -2.69, 6.51], [-0.95, -1.35, 8.71], [3.8, -10.76, 11.08], [-0.94, -1.34, 13.46], [-1.95, -2.77, 15.67], [2.85, -8.07, 6.51], [3.8, -6.72, 8.71], [2.85, -8.07, 11.08], [3.79, -6.74, 13.41], [2.91, -8.12, 15.68], [1.9, -5.38, 6.51], [2.85, -4.04, 8.71], [1.9, -5.38, 11.08], [-0.95, -9.41, 13.46], [1.9, -5.4, 15.77], [0.95, -2.69, 6.51], [-1.9, -6.72, 8.71], [0.95, -2.69, 11.08], [-1.91, -6.75, 13.41], [0.9, -2.67, 15.69], [0.0, -0.0, 6.51], [-2.85, -4.04, 8.71], [5.71, -8.07, 11.08], [-2.86, -4.05, 13.4], [-3.75, -5.31, 15.79], [3.85, -7.61, 31.89], [2.97, -5.63, 30.51], [1.71, -7.41, 29.18], [3.89, -7.55, 26.38], [3.0, -5.57, 25.03], [1.74, -7.35, 23.68], [3.92, -7.51, 20.89], [3.02, -5.52, 19.62], [1.71, -7.28, 18.06], [-2.24, -3.31, 31.89], [2.59, -9.39, 30.51], [1.33, -11.17, 29.18], [-2.2, -3.25, 26.38], [2.62, -9.33, 25.03], [1.36, -11.12, 23.68], [-2.12, -3.13, 21.01], [2.67, -9.29, 19.63], [1.45, -11.1, 18.23], [0.8, -5.46, 31.89], [-0.08, -3.48, 30.51], [-1.34, -5.26, 29.18], [0.84, -5.4, 26.38], [-0.04, -3.42, 25.03], [-1.3, -5.2, 23.68], [0.87, -5.35, 20.95], [-0.01, -3.36, 19.62], [-1.31, -5.13, 18.26], [1.18, -1.7, 31.89], [-3.5, -5.09, 30.51], [-0.96, -1.49, 29.18], [-2.58, -7.01, 26.38], [-3.46, -5.03, 25.03], [-0.92, -1.43, 23.68], [-2.56, -6.96, 20.89], [-3.4, -4.94, 19.65], [-0.96, -1.46, 17.88], [0.42, -9.23, 31.89], [-0.46, -7.24, 30.51], [2.09, -3.64, 29.18], [0.46, -9.16, 26.38], [-0.42, -7.18, 25.03], [2.12, -3.59, 23.68], [0.49, -9.13, 20.93], [-0.38, -7.15, 19.61], [2.17, -3.59, 18.04]], "relaxed_positions_A": [[0.95, -10.76, 6.51], [1.9, -9.41, 8.71], [0.95, -10.76, 11.08], [1.91, -9.41, 13.36], [0.91, -10.74, 15.57], [0.0, -8.07, 6.51], [0.95, -6.72, 8.71], [0.0, -8.07, 11.08], [0.95, -6.73, 13.42], [0.01, -8.07, 15.77], [-0.95, -5.38, 6.51], [0.0, -4.04, 8.71], [-0.95, -5.38, 11.08], [0.01, -4.02, 13.35], [-0.93, -5.4, 15.57], [-1.9, -2.69, 6.51], [-0.95, -1.35, 8.71], [3.8, -10.76, 11.08], [-0.94, -1.34, 13.42], [-1.96, -2.77, 15.68], [2.85, -8.07, 6.51], [3.8, -6.72, 8.71], [2.85, -8.07, 11.08], [3.79, -6.74, 13.36], [2.91, -8.12, 15.66], [1.9, -5.38, 6.51], [2.85, -4.04, 8.71], [1.9, -5.38, 11.08], [-0.95, -9.41, 13.42], [1.89, -5.39, 15.76], [0.95, -2.69, 6.51], [-1.9, -6.72, 8.71], [0.95, -2.69, 11.08], [-1.91, -6.74, 13.37], [0.89, -2.67, 15.68], [0.0, -0.0, 6.51], [-2.85, -4.04, 8.71], [5.71, -8.07, 11.08], [-2.86, -4.04, 13.37], [-3.75, -5.32, 15.76], [3.84, -7.57, 31.87], [2.96, -5.58, 30.48], [1.7, -7.36, 29.15], [3.88, -7.51, 26.35], [3.0, -5.52, 25.0], [1.74, -7.31, 23.65], [3.93, -7.46, 20.92], [3.03, -5.49, 19.62], [1.7, -7.24, 18.04], [-2.25, -3.27, 31.87], [2.58, -9.35, 30.48], [1.32, -11.13, 29.15], [-2.21, -3.2, 26.35], [2.62, -9.29, 25.0], [1.36, -11.07, 23.65], [-2.12, -3.14, 21.05], [2.68, -9.27, 19.67], [1.49, -11.07, 18.23], [0.79, -5.42, 31.87], [-0.08, -3.43, 30.48], [-1.34, -5.21, 29.15], [0.83, -5.35, 26.35], [-0.05, -3.37, 25.0], [-1.31, -5.16, 23.65], [0.88, -5.33, 20.98], [-0.0, -3.34, 19.68], [-1.3, -5.07, 18.27], [1.17, -1.65, 31.87], [-3.51, -5.05, 30.48], [-0.96, -1.45, 29.15], [-2.59, -6.97, 26.35], [-3.47, -4.99, 25.0], [-0.93, -1.39, 23.65], [-2.53, -6.93, 20.92], [-3.4, -4.92, 19.67], [-0.94, -1.42, 17.9], [0.41, -9.18, 31.87], [-0.47, -7.2, 30.48], [2.08, -3.6, 29.15], [0.45, -9.12, 26.35], [-0.43, -7.14, 25.0], [2.12, -3.54, 23.65], [0.51, -9.11, 20.96], [-0.37, -7.12, 19.63], [2.2, -3.57, 18.03]], "largest_force_eV_per_A": 0.012}, "run_times": ["structure search with the learned potential PET-MAD and D3 (85 atoms): 118 s on 16 vCPUs (AMD EPYC).", "r²SCAN+rVV10 relaxation of a slab in our DFT code, 3 runs (40 to 85 atoms): 47 to 283 s each on 16 vCPUs (AMD EPYC, Intel Xeon).", "r²SCAN+rVV10 single point of a slab in our DFT code, 3 runs (40 to 85 atoms): 59 to 299 s each on 16 vCPUs (Intel Xeon)."]}